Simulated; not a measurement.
{"formula": "Na3Fe(PO4)2", "space_group": "C2/c", "property": "electronic permittivity and Born charges", "method": {"name": "HSE06 perturbation theory, with the ions held, on the structure from r²SCAN+U (U = 2.5 eV on Fe), in its magnetic order", "program": "dft", "known_error": "In our tests of HSE06 on 15 magnetic insulators, beside four in which it gave no value or didn't finish, the electronic permittivity was typically 6% from the measured one, and no crystal's mean error was much over 10%, except in two compounds of Eu, whose values were 20 and 51% too high."}, "notes": ["The indices and the reflectance, at normal incidence, hold well below the gap and above the vibrations, and the polarisability is by Clausius and Mossotti's relation. A single permittivity is a mean over directions, and the single index and the reflectance follow from the mean electronic permittivity. The principal indices are listed lowest first, and the birefringence is their spread.", "Tensors have x along a and y in the plane of a and b, and a Born tensor is that of the atom at its site's listed position, with a row for each direction of the field. An element's sites are numbered in the structure's order.", "The structure's stability wasn't tested in HSE06.", "The remaining notes are on the crystal's structure and ground state.", "In our tests on oxides, the gap in r²SCAN with a U missed measured ones by 0.5 eV on average, and was about as often too wide as too narrow.", "r²SCAN+U can choose the wrong magnetic order, or give one to a crystal that really has none."], "structure": {"cell": {"a": 9.087, "b": 5.032, "c": 13.806, "beta": 91.54}, "sites": [["Na", "4e", 0, 0.0514, 0.25], ["Na", "8f", 0.1694, 0.4554, 0.633], ["Fe", "4a", 0, 0, 0], ["P", "8f", 0.1692, 0.4782, 0.8865], ["O", "8f", 0.0759, 0.2185, 0.8839], ["O", "8f", 0.1105, 0.3298, 0.4634], ["O", "8f", 0.1669, 0.3851, 0.2888], ["O", "8f", 0.1698, 0.1029, 0.0858]], "relaxed_in": "r²SCAN+U (U = 2.5 eV on Fe)", "starting_structure": "a calculated one from the Materials Project"}, "values": {"electronic_permittivity": 2.9, "refractive_index": 1.7, "principal_refractive_indices": [1.643, 1.721, 1.738], "birefringence": 0.095, "reflectance_below_the_gap": 0.067, "electronic_polarisability_Å3_per_formula_unit": 14.6, "electronic_permittivity_tensor": [[3.02, 0, 0.01], [0, 2.96, 0], [0.01, 0, 2.7]], "born_charges_e": [{"site": "Na1", "mean": 1.16, "tensor": [[1.09, 0, 0.01], [0, 1.08, 0], [0.04, 0, 1.32]]}, {"site": "Na2", "mean": 1.11, "tensor": [[1.1, -0.01, 0.02], [-0.01, 1.1, 0], [0, 0.06, 1.12]]}, {"site": "Fe", "mean": 3.85, "tensor": [[4.34, 0.01, 0.24], [-0.35, 4.21, -0.52], [0.02, 0.38, 2.99]]}, {"site": "P", "mean": 3.77, "tensor": [[4.07, -0.3, -0.17], [0.1, 3.92, 0.62], [0.05, -0.41, 3.34]]}, {"site": "O1", "mean": -1.89, "tensor": [[-1.79, -0.76, 0.27], [-0.76, -2.42, 0.33], [0.2, 0.34, -1.47]]}, {"site": "O2", "mean": -1.89, "tensor": [[-1.69, -0.84, 0.57], [-0.75, -2.45, 0.85], [0.38, 0.6, -1.54]]}, {"site": "O3", "mean": -1.65, "tensor": [[-1.3, -0.04, 0.01], [0.01, -1.45, -0.22], [0, -0.49, -2.18]]}, {"site": "O4", "mean": -1.95, "tensor": [[-3.1, 0.16, -0.82], [0.1, -1.34, -0.07], [-0.65, -0.01, -1.43]]}]}, "ground_state": {"method": "r²SCAN+U", "program": "dft", "energy_above_hull_meV_per_atom": 0, "magnetic_order": "antiferromagnetic"}, "run_times": {"this_property": ["HSE06 single point (56 atoms, 8 k-points, spin-polarised): 96 s on 16 vCPUs (AMD EPYC).", "HSE06 DFPT permittivity and Born charges with their ground state (56 atoms, 8 k-points, further k-points of its own for the field's response, spin-polarised): 8.8 min on 32 vCPUs (AMD EPYC).", "Together these used 5.1 vCPU-hours."]}}